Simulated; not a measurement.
{"formula": "PtGe2", "space_group": "P2_1/c", "property": "relaxed structure and formation energy", "method": {"name": "r²SCAN", "program": "our DFT code", "known_error": "On alloys and other crystals with few anions or none in our tests, it missed measured formation enthalpies by 0.05 eV per atom and volumes by 1.5% on average. Its competing phases and elements may have used one too. Put on one zero, their energies agreed within 0.13 meV per atom in nine of ten, but about one magnetic run in fifty ended in another state."}, "notes": ["A learned potential took the relaxation's first steps, and DFT finished it. No distortion of lower symmetry was looked for, except any that an order of spins or orbitals brings, so the crystal may be unstable against one.", "The values with spin–orbit coupling rest on a further run, with no atom moved. All the others leave it out. In our tests on six compounds, our DFT code and VASP differed by 0.01 eV per atom on average in the coupling's effect on the formation energy.", "The hull is built from a list of measured and predicted phases of these elements, in the same method. Most of those were relaxed by a learned potential and then loosely by DFT, which in a few left the potential's cell as it was.", "In our tests the cohesive energies of 22 transition metals missed by 0.4 eV per atom on average, and a compound carries its elements' errors in proportion.", "The states at the Fermi level are averaged over about 0.1 eV.", "A label such as Ge1 counts that element's sites, in the structure's order.", "The formation energy is relative to fcc Pt and diamond Ge."], "structure": {"cell": {"a": 6.279, "b": 6.168, "c": 6.309, "beta": 115.59}, "sites": [["Pt", "4e", 0.2304, 0.0016, 0.2066], ["Ge", "4e", 0.1581, 0.6262, 0.307], ["Ge", "4e", 0.3519, 0.1254, 0.6284]], "relaxed_in": "r²SCAN", "before_relaxation": {"source": "a calculated one from the Alexandria database", "space_group": "P2_1/c", "cell": {"a": 6.36, "b": 6.201, "c": 6.378, "beta": 115.93}, "sites": [["Pt", "4e", 0.2299, 0.0027, 0.2053], ["Ge", "4e", 0.1568, 0.6252, 0.3048], ["Ge", "4e", 0.3539, 0.1257, 0.6283]]}}, "values": {"formation_energy_eV_per_atom": -0.322, "energy_above_hull_meV_per_atom": 18, "cohesive_energy_eV_per_atom": 4.8, "band_gap_eV": 0.0, "states_at_fermi_level_per_eV_per_atom": 0.4, "unenhanced_sommerfeld_coefficient_mJ_per_K2_per_mol_of_atoms": 0.94, "density_g_per_cm3": 10.26, "volume_Å3_per_atom": 18.37, "magnetic_order": "none", "formation_energy_with_spin_orbit_eV_per_atom": -0.311, "band_gap_with_spin_orbit_eV": 0.0, "states_at_fermi_level_with_spin_orbit_per_eV_per_atom": 0.41, "dimensions_of_bonding": 3, "is_polar": false, "nearest_neighbours_Å": {"Pt–Ge": 2.49}, "neighbours": {"Pt": "6 Ge at 2.49 to 2.55 Å and 1 Pt at 2.94 Å", "Ge1": "3 Pt (2 at 2.49 and 1 at 2.52 Å) and 1 Ge at 2.52 Å", "Ge2": "3 Pt (1 at 2.49, 1 at 2.54 and 1 at 2.55 Å) and 1 Ge at 2.52 Å"}, "lowest_mixture_of_other_formulas": [{"formula": "Pt2Ge3", "space_group": "Pnma", "share_of_atoms": 0.833, "formation_energy_eV_per_atom": -0.408, "structure_is_from": "the Materials Project"}, {"formula": "Ge", "share_of_atoms": 0.167}], "energy_above_that_mixture_meV_per_atom": 18}, "measured": ["Measured on PtGe2 (Pnnm): band gap 0 eV (metallic, no gap).", "Measured on Ge2Pt (Pnnm): volume 17.39 Å³/atom (diffraction)."], "notes_on_the_results": {"notes": ["Another structure of this formula, a measured one (COD 1539277) in space group Pnnm, lies 2 meV per atom below the crystal, which counts as a tie, and its volume is about 4% smaller.", "No lower state came from starting with parallel spins."]}, "run_times": {"relaxation_and_ground_state": ["The learned potential PET-MAD, first guess at the structure, which DFT may not use (12 atoms): 17 s on 4 vCPUs (AMD EPYC).", "Our DFT code, r²SCAN single point, 2 runs (12 atoms): 9 s (144 k-points, light settings) and 23 s (48 k-points, spin-polarised) on 4 vCPUs (AMD EPYC).", "Our DFT code, r²SCAN single point, 3 runs (12 atoms): from 11 s (144 k-points, spin-polarised, light settings) to 14 s (384 k-points) on 16 vCPUs (AMD EPYC), summing to 36 s.", "Our DFT code, r²SCAN relaxation, 2 runs (12 atoms): 15 s (180 k-points, 7 steps) and 30 s (384 k-points, 6 steps) on 16 vCPUs (AMD EPYC).", "Our DFT code, r²SCAN single point with band energies (12 atoms, 192 k-points, bands at 316 k-points): 29 s on 16 vCPUs (AMD EPYC).", "Our DFT code, r²SCAN single point with density of states (12 atoms, 96 k-points, 768-point k-mesh for the density of states): 12 s on 16 vCPUs (AMD EPYC).", "Our DFT code, r²SCAN+SOC single point with density of states (12 atoms, 96 k-points, 768-point k-mesh for the density of states): 70 s on 16 vCPUs (AMD EPYC).", "Together these used 54 vCPU-minutes."]}}